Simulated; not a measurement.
{"formula": "Y4ZrAl5", "space_group": "P4/mmm", "property": "optical response and colour of a metal", "method": {"name": "r²SCAN", "program": "dft", "known_error": "In our tests on 21 metals, its reflectance near 633 nm missed the measured one by 4 percentage points in the median, but by 19 to 28 in copper, TiN and AuAl₂, and in an earlier test by 38 in VN."}, "notes": ["The spectrum is that of independent particles, without local fields or spin–orbit coupling. The free electrons' damping isn't calculated, but taken as 0.1 eV. The transitions between bands are smeared by 0.1 eV, and their lifetimes, which would smooth peaks and dips, are left out.", "A reflectance is a flat surface's at normal incidence, and the colour is that of its mirror reflection in daylight. They and ε are means over polarisations. The film is free-standing and has that mean ε, and the sunlight is AM1.5G. The sphere is far smaller than the wavelength, and a value for a range is a mean over photon energy.", "These are the figures of the magnetic order that is given, and can change much with that order. The plasma energy and colour can be far off if the moments are false.", "The lowest plasmon is taken as the first energy at which ε₁ rises through zero with an ε₂ under 2, or under 5 if that zero is sharp. The strongest peak of energy loss can lie far higher. Over 8 eV ε₁ often grazes zero, so the plasmon can be many eV wide, and another zero could have counted. Its energy hasn't been tested against measurement.", "The remaining notes are on the crystal's structure and ground state.", "r²SCAN can give a metal moments that are too large, or that the real one lacks, and can choose the wrong order."], "caution": "The crystal's structure or ground state is in some doubt; see the notes after the results.", "values": {"unscreened_plasma_energy_of_free_electrons_eV": 3.11, "least_unscreened_plasma_energy_over_polarisations_eV": 2.46, "polarisation_of_plasmon_and_onset": "across c", "lowest_plasmon_eV": 14.04, "interband_onset_eV": null, "reflectance_percent": {"450 nm": 57, "550 nm": 60, "633 nm": 61, "650 nm": 61}, "permittivity_at_633_nm": {"ε1": -1.6, "ε2": 30}, "interband_ε2": {"0.5 eV": 19, "0.75 eV": 20, "1 eV": 25, "1.25 eV": 30, "1.5 eV": 35, "2 eV": 29, "3 eV": 16, "5 eV": 4.4}, "plasmonic_quality_−ε1/ε2_at_633_nm": 0.05, "colour_CIELAB": {"L*": 82, "a*": 0, "b*": 3, "C*": 3}, "sunlight_absorbed_by_an_opaque_piece_percent": 42, "daylight_through_a_10_nm_film_percent": 18, "width_of_hyperbolic_range_eV": 0.0, "absorption_of_a_small_sphere_in_water_um2_per_um3": {"400 to 700 nm": 13, "700 to 1350 nm": 3.3}, "mean_interband_ε2_from_800_to_2500_nm": 26}, "structure": {"cell": {"a": 3.608, "c": 17.345}, "sites": [["Y", "2g", 0, 0, 0.19], ["Y", "2g", 0, 0, 0.3963], ["Zr", "1a", 0, 0, 0], ["Al", "1d", 0.5, 0.5, 0.5], ["Al", "2h", 0.5, 0.5, 0.0816], ["Al", "2h", 0.5, 0.5, 0.293]], "relaxed_in": "r²SCAN", "starting_structure": "a calculated one from the Alexandria database"}, "ground_state": {"method": "r²SCAN", "program": "dft", "energy_above_hull_meV_per_atom": 72, "magnetic_order": "ferromagnetic", "kind_of_order_is_decided_in_this_method": false}, "notes_on_the_results": {"notes": ["The free electrons' plasma energy is 3.11 eV (3.4 across c and 2.5 along c). The plasmon is given for light polarised across c, where the crystal conducts best. That polarisation's ε₁ first rises through zero at 0.59 eV, but with an ε₂ of 21 that is too damped to count as a plasmon. The lowest zero that is sharp, or has little loss, is the plasmon at 14.04 eV.", "Up to 8 eV, the mean ε₂ of the transitions between bands has local peaks of 37 at 1.6 eV and 6.8 at 6.8 eV. For light polarised across c, the ε₂ of the transitions between bands is already over 1 at 0.3 eV, the lowest energy that is looked at, so no onset is given. A clear window, in which it stays under 1 just above the plasmon, is looked for only where the plasmon lies under 5 eV.", "At 633 nm, by axis, ε is −3.0 + 30i across c and 1.2 + 29i along c. Depending on the polarisation, it reflects 62% across c and 59% along c, a contrast of 3 points.", "The absorption of a small sphere of it in water has no strong, clear peak between 0.5 and 5 eV, but rises to 119 μm² per μm³ by 5 eV. The sphere's plasmon needs ε₁ near −3.5 and a small ε₂.", "From 1.84 eV to 2.02 eV, ε₁ is negative for one polarisation and positive for another. But to count as hyperbolic it has to be larger in size than ε₂ in both, and no such range is 0.05 eV wide. Within that stretch it comes nearest at 1.90 eV, where ε is −1.9 + 32i across c and 1.7 + 29i along c.", "The remaining notes are on the crystal's structure and ground state.", "The magnetic order is undecided, since the lowest states are too close to rank with confidence."]}, "run_times": {"this_property": ["r²SCAN single point with independent-particle optics (10 atoms, 392 k-points, 128 bands, k·p interpolation between the k-points, spin-polarised): 64 s on 16 vCPUs (AMD EPYC)."]}}